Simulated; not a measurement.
{"formula": "SrPtAuBi2", "space_group": "P2_1/m", "property": "orbital make-up of the electronic states", "method": {"name": "r²SCAN+rVV10, with Löwdin's projections of the states", "program": "our DFT code", "known_error": "In our tests on 61 crystals, our DFT code and VASP agreed within 0.05 eV on a centre and 1 point on a share nine times in ten, but another choice of orbitals often changes a share by 10 to 60% of itself, and typically moves a centre by 0.1 eV, or by 0.3 for an early metal's d and 0.7 for a metal's p."}, "notes": ["Our DFT code projects the states on free atoms' orbitals, made orthogonal by Löwdin's method, and our own script averages over energy, so counts and shares are approximate.", "A shell's centre is the mean energy of the middle 80% of its filled states, over all its element's atoms, and its marks are the means around their 10% and 90% points. Its count includes its share of the bonds, so a formally empty shell has one too.", "Energies are from the Fermi level, and states are counted down to −12 eV, or −17 for Bi 6s and Bi 6p. A shell may have gaps between its marks, so its centre is a mean and needn't be a level. Weight in a distant band can pull a mark far out, and the centre too.", "Densities of states are of both spins, and are converged to about 5%, except beside narrow peaks and in dips. Those at the Fermi level are averaged over about 0.1 eV, so beside a steep edge they take in its tail.", "The rest of the states lies in shells that aren't named, such as most elements' outer s, or in no orbital, as between the atoms. Most metals' empty p shells aren't projected on, so their neighbours' counts and shares take in part of that weight.", "The empty d shell of Sr is projected on for the shares, and not for the counts.", "The d shell of Sr is wide enough to take in part of the neighbours' states, so its weight at the Fermi level can be too high.", "These states are calculated without spin–orbit coupling, which would split Au 5d, Bi 6p and Pt 5d."], "values": {"filled_shells": {"Pt 5d": {"electrons_per_atom": 9.2, "centre_eV": -3.13, "lower_mark_eV": -4.8, "upper_mark_eV": -1.4}, "Au 5d": {"electrons_per_atom": 9.7, "centre_eV": -4.78, "lower_mark_eV": -5.6, "upper_mark_eV": -3.5}, "Bi 6s": {"electrons_per_atom": 1.9, "centre_eV": -11.22, "lower_mark_eV": -12.5, "upper_mark_eV": -4.7}, "Bi 6p": {"electrons_per_atom": 3.6, "centre_eV": -3.36, "lower_mark_eV": -6.0, "upper_mark_eV": -0.6}}, "states_at_the_fermi_level_per_eV_per_atom": 0.39, "mean_states_per_eV_per_atom_in_ranges_from_the_fermi_level": {"−1.5 to 0 eV": 0.47, "−0.3 to 0 eV": 0.47, "0 to 0.3 eV": 0.4, "0 to 1.5 eV": 0.3}, "shares_at_the_fermi_level_percent": {"Bi 6p": 48, "Pt 5d": 19, "Sr 4d": 13, "Au 5d": 4, "Bi 6s": 4, "the rest": 12}, "states_at_the_fermi_level_per_eV_per_atom_of_its_element": {"Sr 4d": 0.26, "Pt 5d": 0.38, "Au 5d": 0.077, "Bi 6s": 0.038, "Bi 6p": 0.47}}, "structure": {"cell": {"a": 5.082, "b": 4.651, "c": 11.244, "beta": 92.66}, "sites": [["Sr", "2e", 0.2068, 0.25, 0.2319], ["Pt", "2e", 0.8376, 0.25, 0.997], ["Au", "2e", 0.2415, 0.25, 0.6497], ["Bi", "2e", 0.3287, 0.25, 0.8941], ["Bi", "2e", 0.7398, 0.25, 0.5072]], "relaxed_in": "r²SCAN+rVV10", "starting_structure": "a calculated one, made by putting other elements into a structure from the Materials Project or the Crystallography Open Database and relaxing it with the learned potential PET-OMat"}, "ground_state": {"method": "r²SCAN+rVV10", "program": "our DFT code", "energy_above_hull_meV_per_atom": 84, "magnetic_order": "none"}, "notes_on_the_results": {"notes": ["Within 1.5 eV of the Fermi level the density of states, per eV and atom and averaged over about 0.1 eV, is highest (0.58) at the lower end of that range. Within 1.5 eV of the Fermi level it is lowest (0.24) at +1.20 eV."]}, "run_times": {"this_property": ["Our DFT code, r²SCAN+rVV10 single point with density of states, 2 runs (10 atoms, 224 k-points, 1,092-point k-mesh for the density of states): 52 to 55 s each on 16 vCPUs (AMD EPYC).", "Of these, the runs added for the analysis of the shells (methods run: r²SCAN+rVV10) used 15 vCPU-minutes.", "Of these, the runs added for the analysis of the Fermi level (methods run: r²SCAN+rVV10) used 14 vCPU-minutes.", "A calculation may also rest on runs that weren't added for it."]}}